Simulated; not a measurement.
{"formula": "SnS", "space_group": "Cmcm", "property": "quasiparticle band gap", "method": {"name": "G₀W₀ from HSE06, without phonons or spin–orbit coupling, but for the values that name the coupling", "program": "dft", "known_error": "In our tests on six crystals whose gaps in r²SCAN are too narrow to start from, G₀W₀ from HSE06 without spin–orbit coupling was 0.1 to 0.5 eV wider than the measured gap."}, "notes": ["For the gap with spin–orbit coupling, each band edge is moved as the coupling moves it in r²SCAN.", "The DFT code gives the quasiparticle levels, and our own scripts extrapolate them in plane waves and k-points and interpolate them onto a denser mesh of k-points.", "Coordinates of k are in the reciprocal axes of the conventional cell.", "The remaining notes are on the crystal's structure and ground state.", "A real form can lie above another if it is made at high pressure or temperature. DFT can also misrank two forms, as r²SCAN puts rutile above anatase, and hcp Co above bcc."], "structure": {"cell": {"a": 4.062, "b": 11.565, "c": 4.063}, "sites": [["Sn", "4c", 0, 0.1251, 0.25], ["S", "4c", 0, 0.3476, 0.25]], "relaxed_in": "r²SCAN+rVV10", "starting_structure": "a measured one from the Crystallography Open Database"}, "values": {"band_gap_eV": 0.77, "gap_type": "indirect", "valence_top_at": "near k = (0.42, 1, 0)", "conduction_bottom_at": "zone-boundary point k = (0, 1, 0)", "least_direct_gap_eV": 1.23, "least_direct_gap_at": "near k = (0, 1, 0.32)", "numerical_error_eV": 0.06, "quasiparticle_weight_at_valence_top": 0.79, "quasiparticle_weight_at_conduction_bottom": 0.8, "gap_between_the_same_states_in_HSE06_eV": 0.54, "gap_between_the_same_states_with_bare_exchange_eV": 4.0, "band_gap_with_spin_orbit_eV": 0.75, "least_direct_gap_with_spin_orbit_eV": 1.19}, "measured": ["Measured on SnS (orthorhombic layered, Pnma): band gap 1.15 eV (80 K, optical absorption).", "Measured on SnS (Pnma): band gap 1.01 eV (powder, diffuse reflectance spectroscopy).", "Measured on SnS (orthorhombic distorted rocksalt): band gap 1.1 eV.", "Measured on SnS (alpha-SnS, orthorhombic Pnma): smallest direct gap 1.3 eV (single crystal, 300 K, spectroscopic ellipsometry).", "Measured on SnS (α, orthorhombic): smallest direct gap 1.3 eV.", "Measured on SnS (orthorhombic puckered-layer (Pmcn), Pnma): smallest direct gap 1.28 eV (300 K, polarized reflection/transmission)."], "ground_state": {"method": "r²SCAN+rVV10", "program": "dft", "energy_above_hull_meV_per_atom": 23, "band_gap_eV": 0.3, "band_gap_with_spin_orbit_eV": 0.28, "magnetic_order": "none"}, "notes_on_the_results": {"notes": ["On 144 k-points, with the screening and the empty bands cut off at 100 eV, G₀W₀'s gap is an unconverged 0.62 eV. Extrapolating the mesh, from 75 and 144 points, changes that by 0.00 eV. Extrapolating the basis, by runs with harder PAW files and cutoffs of up to 400 eV on a coarser mesh, and by a remainder that is fitted to higher cutoffs in small cells, changes it by +0.16 eV. An edge lies between the mesh's points, where the correction is interpolated. The numerical error is about ±0.06 eV, mostly from the basis.", "Spin–orbit coupling changes r²SCAN's gap by under 0.02 eV.", "The remaining notes are on the crystal's structure and ground state.", "The crystal lies 23 meV per atom above another structure of this formula, a measured one (COD 8104281) in space group Pnma."]}, "run_times": {"this_property": ["G₀W₀@HSE06 quasiparticle energies with their ground state, 2 runs (4 atoms, 237 bands, 100 eV screening cutoff): 11 s (9 k-points) and 30 s (75 k-points) on 4 vCPUs (AMD EPYC).", "G₀W₀@HSE06 quasiparticle energies with their ground state, 4 runs (4 atoms): from 10 s (9 k-points, 487 bands, 165 eV screening cutoff) to 36 s (9 k-points, 1,762 bands, 400 eV screening cutoff) on 16 vCPUs (AMD EPYC), summing to 84 s.", "r²SCAN+rVV10 single point with band energies, 2 runs (4 atoms, 240 k-points): 6 s (bands at 3 k-points) and 7 s (bands at 46 k-points) on 4 vCPUs (AMD EPYC).", "r²SCAN single point, 2 runs (4 atoms): 4 s (120 k-points) and 5 s (400 k-points) on 4 vCPUs.", "r²SCAN single point with band energies, 5 runs (4 atoms, 240 k-points): from 3 s (bands at 10 k-points) to 15 s (bands at 239 k-points) on 4 vCPUs, summing to 33 s.", "r²SCAN+SOC single point with band energies (4 atoms, 160 k-points, with a search for the band edges over many further k-points): 5 s on 16 vCPUs (AMD EPYC).", "Together these used 30 vCPU-minutes."]}}